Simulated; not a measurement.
{"formula": "Na2Ca(SO4)2", "space_group": "C2/c", "property": "elastic stiffness", "method": {"name": "r²SCAN, from the stresses under strains of about 1% with the atoms relaxed, at 0 K", "program": "dft", "known_error": "In our tests of r²SCAN on semiconductors and insulators without moments, the bulk modulus was typically 6% from the measured one (167 crystals), and the shear modulus 4%, mostly too high (57)."}, "notes": ["The constants are the independent ones, in Voigt's notation, with x along a and y in the plane of a and b.", "The first three moduli are a polycrystal's, as Hill's means of Reuss's and Voigt's bounds, and they give the sound speeds and the Debye temperature. The hydrostatic bulk modulus is a single crystal's, in the limit of zero pressure. The minimum conductivity is Cahill's estimate of what vibrations alone would carry in the same solid fully disordered, at high temperature, and isn't the crystal's.", "An elastically stable crystal can still have unstable vibrations.", "The remaining notes are on the crystal's structure and ground state.", "The gap in r²SCAN is typically 20 to 30% too narrow, by our tests."], "structure": {"cell": {"a": 10.04, "b": 8.278, "c": 8.473, "beta": 111.32}, "sites": [["Na", "8f", 0.1402, 0.0526, 0.4353], ["Ca", "4e", 0, 0.5604, 0.25], ["S", "8f", 0.1852, 0.285, 0.1891], ["O", "8f", 0.1134, 0.128, 0.1331], ["O", "8f", 0.1241, 0.4139, 0.0615], ["O", "8f", 0.1597, 0.2278, 0.7748], ["O", "8f", 0.1616, 0.3354, 0.3455]], "relaxed_in": "r²SCAN", "starting_structure": "a measured one from the Crystallography Open Database"}, "values": {"bulk_modulus_GPa": 49.4, "shear_modulus_GPa": 28.6, "young_modulus_GPa": 71.9, "poisson_ratio": 0.26, "elastically_stable": true, "elastic_constants_GPa": {"C11": 80.1, "C12": 40.7, "C13": 21.8, "C22": 95.7, "C23": 42.0, "C33": 75.6, "C44": 36.6, "C55": 22.7, "C66": 42.1, "C15": 7.6, "C25": 0.7, "C35": 3.6, "C46": 0.9}, "density_g_per_cm3": 2.82, "hydrostatic_bulk_modulus_GPa": 47.6, "bulk_modulus_bounds_GPa": [47.6, 51.2], "shear_modulus_bounds_GPa": [27.1, 30.1], "universal_anisotropy_index": 0.63, "bulk_over_shear_modulus": 1.73, "young_moduli_along_x_y_z_GPa": [60.3, 60.6, 56.6], "linear_compressibilities_along_x_y_z_per_TPa": [9.1, 2.46, 9.46], "longitudinal_sound_speed_km_per_s": 5.57, "transverse_sound_speed_km_per_s": 3.19, "mean_sound_speed_km_per_s": 3.54, "debye_temperature_K": 453, "minimum_lattice_thermal_conductivity_W_per_m_K": 1.2}, "measured": ["Measured: density 2.78 g/cm³ (glauberite, calculated from unit cell, X-ray).", "Measured: density 2.77 g/cm³ (glauberite)."], "ground_state": {"method": "r²SCAN", "program": "dft", "energy_above_hull_meV_per_atom": 0, "magnetic_order": "none"}, "run_times": {"this_property": ["r²SCAN relaxation in a fixed cell for the elastic constants, 9 runs (26 atoms, 60 k-points): from 21 s (2 steps) to 1.7 min (6 steps) on 4 vCPUs, summing to 7.2 min."]}}